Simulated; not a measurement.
{"title": "Diffusion of Ga through TiB₂, by Ti vacancies", "series": ["Ga in conducting borides, oxides and phosphides, on a metal's site", "Guests in TiB₂, on the Ti site"], "method": "Plane-wave PAW DFT in our DFT code, in a neutral periodic cell of the ideal crystal, of fixed size, at 0 K, with no zero-point energy or spin–orbit coupling. The learned potential PET-OMat-S 1.0 proposed starting structures, and gives none of the values. r²SCAN relaxed them with quicker settings: a 2×2×2 k-mesh, a smearing of 0.2 eV, coarser grids, larger cores for a host's late metals, and plane waves that fade out around 390 eV. r²SCAN's energies are single points at those structures, on a 6×6×5 mesh (interpolated from a coarser one) with that cutoff at 390 eV and a search for lower electronic and magnetic states, and are extrapolated from a smearing of 0.1 eV to none. PBEsol, RPBE and optB86b-vdW gave single points on the coarse mesh, with spin only where r²SCAN has moments and with those structures stretched to each one's own lattice, and take r²SCAN's correction for the mesh.", "search": "The potential found 13 forms and tried 83 paths between them. r²SCAN then made 19 relaxations, screened the saddles that could matter by single points, and made 10 climbing-image elastic bands, from bent starts. No saddle's vibrations were calculated. The search allows one vacancy, within 5.5 Å of the guest, and at most one host atom on a wrong site, so it leaves out clusters of vacancies. This is diffusion through the perfect lattice, while in a real film grain boundaries are often much faster.", "definitions": "The migration barrier is the highest saddle of the lowest path found on which the guest can travel without end, over the defect's lowest form. The pair has to travel as a whole, so the vacancy must also get round the guest, or leave it and come back. A binding energy is positive where the two attract. The activation energies are the highest saddle over the lone guest on its site, with and without the cost of making the vacancy, and hold at low temperature while few guests are paired. But where a vacancy costs less than the binding energy, most guests on these sites are paired in equilibrium, so the one with equilibrium vacancies counts from the pair, and equals the migration barrier. Clusters aren't allowed for. A guest that prefers another sort of site has to pay that difference too. A removed host atom goes to a reservoir at either of two limits. Each is where the host meets that pure element (hexagonal close-packed Ti; α-rhombohedral B) or, if that comes first, where the other element's vacancies cost nothing. Each method has its own limits, which are named as in r²SCAN. These are outer bounds, which ignore antisites, the host's other compounds and any that the guest would form. A relaxation volume is by how much the defect would swell the crystal at a fixed shape (which the bulk modulus also assumes), and directions are on the conventional cell's three axes.", "known_errors": "Against measurements, the main method's activation energies with equilibrium vacancies, taken at a pure element's chemical potential or midway between the two and not at these records' narrower limits, were 51% off on average (2.25 eV, and at worst 101% too high, for Mo in MoSi₂) for 10 cases in TiC, ZrC, NbC, NiAl, MoSi₂, TiSi₂, CoSi₂ and TiN, and 9 were too high. That misses our mark for the values. The other functionals erred alike. The cell's size and the search's limits explain a part. The rest, which wasn't tested, is probably that real samples are off stoichiometry, and diffuse by clusters of defects or along boundaries. So diffusion in a real film may be many decades faster. The barrier wasn't checked apart from the other terms. In tests, a final mesh 1.6 times as dense moved 9 barriers by 0.01 eV on average (0.4% of their size, and 0.03 eV at most), and 21 vacancies' formation energies by 0.03 eV on average (1.4% of their size, and 0.13 eV at most). Cells of twice the size moved 14 barriers by 0.09 eV on average (3.0% of their size, and 0.39 eV at most), and 12 vacancies' formation energies by 0.07 eV on average (2.3% of their size, and 0.29 eV at most). VASP in our DFT code's place moved 7 barriers by 0.01 eV on average (0.3% of their size, and 0.02 eV at most), and 4 vacancies' formation energies by 0.01 eV on average (0.3% of their size, and 0.02 eV at most). The search can miss a lower path or form. Of 53 routes that a test searched again, twice as hard and with other potentials, 4 ended with a saddle or a resting form over 0.1 eV lower, and 2 with one that much higher, by up to 23% of the barrier. Binding energies are less sure in proportion. The denser mesh moved 7 of them by 0.03 eV on average (9% of their size, and 0.06 eV at most), and the larger cells moved 10 by 0.04 eV (10%, and 0.14 eV at most).", "doubts": ["Some of these results are doubtful; see the notes after them."], "host": {"name": "TiB₂", "structure": "AlB₂ type", "space_group": "P6/mmm (191)", "r²SCAN lattice constants, Å": [3.025, 3.025, 3.222], "r²SCAN bulk modulus, GPa": 263, "supercell": "192 sites, at least 12.1 Å from their images", "formation energy, eV per atom": {"r²SCAN": -1.12, "PBEsol": -1.13, "RPBE": -1.04, "optB86b-vdW": -1.1}, "r²SCAN mean Bader charges, e": {"Ti": 1.54, "B": -0.77}, "r²SCAN chemical potentials, in eV from the pure elements'": {"Ti-rich": {"Ti": 0.0, "B": -1.68}, "B-rich": {"Ti": -3.36, "B": 0.0}}}, "values": {"migration barrier, eV": {"r²SCAN": 5.17, "PBEsol": 5.33, "RPBE": 4.95, "optB86b-vdW": 5.11}, "vacancy's formation energy, eV": {"against pure Ti": {"r²SCAN": 5.19, "PBEsol": 5.6, "RPBE": 4.92, "optB86b-vdW": 5.27}, "Ti-rich": {"r²SCAN": 5.19, "PBEsol": 5.6, "RPBE": 4.92, "optB86b-vdW": 5.27}, "B-rich": {"r²SCAN": 1.82, "PBEsol": 2.21, "RPBE": 1.81, "optB86b-vdW": 1.98}}, "activation energy with equilibrium vacancies, eV": {"Ti-rich": {"r²SCAN": 10.16, "PBEsol": 10.75, "RPBE": 9.67, "optB86b-vdW": 10.19}, "B-rich": {"r²SCAN": 6.8, "PBEsol": 7.36, "RPBE": 6.56, "optB86b-vdW": 6.9}}, "binding energy of the lowest pair, eV": {"r²SCAN": 0.19, "PBEsol": 0.18, "RPBE": 0.19, "optB86b-vdW": 0.2}, "activation energy at a fixed concentration of vacancies, eV": {"r²SCAN": 4.97, "PBEsol": 5.15, "RPBE": 4.75, "optB86b-vdW": 4.91}, "r²SCAN binding energy of a pair 5.24 Å apart, partly with the quicker settings, eV": -0.1, "the path's highest hop that moves the guest": {"in which": "the guest moves 2.26 Å", "its top over the lowest pair, eV": {"r²SCAN": 0.23, "PBEsol": 0.41, "RPBE": 0.31, "optB86b-vdW": 0.31}}, "directions": "That barrier is for travel within the (0 0 1) plane or any equivalent. A vacancy that goes further than 5.5 Å from the guest wasn't tried, and might open more directions at that barrier.", "migration barrier in all three dimensions (an upper bound), eV": {"r²SCAN": 8.86, "PBEsol": 8.89, "RPBE": 8.4, "optB86b-vdW": 8.71}, "agreement": "r²SCAN, PBEsol, RPBE and optB86b-vdW put the migration barrier from 4.95 to 5.33 eV, a spread of 7% of r²SCAN's value."}, "rates": {"about": "Each is log₁₀ of a rate in s⁻¹, as ν exp(−E/kT) with that functional's energy. ν is 7.6 THz, the frequency in a sine-shaped well of the limiting hop's r²SCAN height, length and mass. That leaves out the entropy and the number of equivalent hops, which can add two or more decades, and an error of 0.1 eV is 0.75 decades at 400 °C.", "one pair's passages over the highest saddle": {"100 °C": {"r²SCAN": -56.9, "PBEsol": -59.0, "RPBE": -53.9, "optB86b-vdW": -56.1}, "400 °C": {"r²SCAN": -25.8, "PBEsol": -27.0, "RPBE": -24.2, "optB86b-vdW": -25.4}, "800 °C": {"r²SCAN": -11.4, "PBEsol": -12.1, "RPBE": -10.3, "optB86b-vdW": -11.1}}}, "the lowest form, in r²SCAN": {"form": "The guest is on a site of Ti, 0.38 Å from its centre. Empty site: Ti (2.6 Å from the guest).", "guest's nearest atoms' distances, Å": {"B": [2.2, 2.2, 2.21, 2.21, 2.42, 2.42, 2.43, 2.43, 2.64, 2.64, 2.64, 2.64], "Ti": [2.84, 2.84]}, "guest's Bader charge, e": 1.14, "guest's Bader volume, Å³": 9.6, "guest's moment, μB": 0.0, "relaxation volume, Å³": 0.1, "atoms around the guest (x y z from it, Å)": "B 1.15 0.87 1.67; B 1.15 0.87 -1.67; B 1.15 -0.88 1.66; B 1.15 -0.88 -1.67; B -0.38 1.74 1.65; B -0.38 1.74 -1.65; B -0.38 -1.74 1.65; B -0.38 -1.74 -1.65; B -1.88 0.87 -1.63; B -1.88 -0.87 -1.63; B -1.88 0.87 1.63; B -1.88 -0.87 1.63; Ti 1.14 2.60 0.00; Ti 1.14 -2.60 0.00; Ti -1.88 2.60 0.00; Ti -1.88 -2.61 0.00; Ti -0.38 0.00 3.26; Ti -0.38 0.00 -3.26; Ti -3.38 0.00 0.00"}, "the highest saddle, in r²SCAN": {"on a hop in which": "an atom of Ti moves 2.99 Å", "that atom's nearest atoms' distances, Å": {"B": [2.03, 2.03, 2.22, 2.22, 2.55, 2.55, 2.55, 2.55], "Ga": [2.53]}, "guest's nearest atoms' distances, Å": {"B": [2.21, 2.21, 2.31, 2.31, 2.31, 2.31, 2.55, 2.55, 2.55, 2.55], "Ti": [2.53, 2.73, 2.73]}, "guest's Bader charge, e": 0.79, "guest's Bader volume, Å³": 10.1, "guest's moment, μB": 0.0, "relaxation volume, Å³": 5.9, "atoms around the guest (x y z from it, Å)": "B -1.22 0.71 1.69; B -1.22 0.71 -1.69; B -1.19 -1.05 1.68; B -1.19 -1.05 -1.68; B 0.31 1.56 1.68; B 0.31 1.56 -1.68; Ti 2.19 -1.26 0.00; B 0.37 -1.90 1.66; B 0.37 -1.90 -1.66; B 1.83 0.63 1.66; B 1.83 0.63 -1.66; Ti -2.72 -0.18 0.00; Ti -1.21 2.45 0.00; B 1.84 -1.06 1.99; B 1.84 -1.06 -1.99; Ti -1.13 -2.74 0.00; Ti 1.81 2.35 0.00; Ti 0.29 -0.17 3.31; Ti 0.29 -0.17 -3.32"}, "path": {"about": "Energies here are r²SCAN's with the quicker settings, over form A, which is the lowest with the final ones. These hops can be repeated without end, and each round advances the guest by 1.51 Å along [0 1 0] on average.", "forms": {"A": {"energy, eV": 0.0, "form": "The guest is on a site of Ti, 0.38 Å from its centre. Empty site: Ti (2.6 Å from the guest)."}}, "hops": [{"from": "A", "to": "A", "in which": "an atom of Ti moves 2.99 Å", "top, eV": 5.17}, {"from": "A", "to": "A", "in which": "the guest moves 2.26 Å", "top, eV": 0.25}]}, "notes_on_the_results": {"doubts": ["A host atom's hop limits the path, and atoms can take wrong sites well under its top. Cycles with two host atoms on wrong sites weren't tried, so the barrier is an upper bound."]}, "run_times": ["r²SCAN relaxation of the perfect supercell, in our DFT code (192 atoms): 76 s on 16 vCPUs (AMD EPYC).", "r²SCAN single points at the full cutoff, on the fine mesh with a search for lower electronic states, and on the coarse mesh, in our DFT code, 2 runs (191 to 192 atoms): 804 to 831 s each on 16 vCPUs (AMD EPYC, Intel Xeon).", "single points in PBEsol, RPBE, optB86b-vdW, in our DFT code, 2 runs (191 to 192 atoms): 163 to 170 s each on 8 vCPUs (AMD EPYC).", "relaxations of a reference crystal or molecule in each functional, in our DFT code, 8 runs (2 to 36 atoms): 6 to 217 s each on 8 vCPUs (AMD EPYC, Intel Xeon).", "a search for forms and paths with the learned potential PET-OMat-S 1.0, which only proposes structures (191 atoms): 2,088 s on 8 vCPUs (AMD EPYC).", "a stretch of the search for the lowest path, which is many r²SCAN relaxations and elastic bands, in our DFT code (191 atoms): 321 s on one H100.", "r²SCAN single points at the full cutoff, on the fine mesh with a search for lower electronic states, and on the coarse mesh, in our DFT code, 6 runs (191 to 192 atoms): 30 to 37 s each on one H100.", "single points in PBEsol, RPBE, optB86b-vdW, in our DFT code, 2 runs (191 to 192 atoms): 13 to 36 s each on one H100.", "a search for single sites' forms with the learned potential PET-OMat-S 1.0, which only proposes structures, 2 runs (191 to 192 atoms): 129 to 612 s each on 4 vCPUs (AMD EPYC).", "r²SCAN relaxations of one site, in our DFT code, 2 runs (191 to 192 atoms): 74 to 105 s each on 8 vCPUs (AMD EPYC, AMD EPYC 9755)."]}